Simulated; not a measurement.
{"formula": "Mg2NiRh2PdZn2", "space_group": "P-4m2", "property": "Bader charges", "method": {"name": "r²SCAN, with Bader's analysis of the density", "program": "our DFT code", "known_error": "In our tests on over 100 crystals, our DFT code's and VASP's mean charges of an element differed by 0.01 e in the median, and by about 0.3 e at most, in perchlorates, where our DFT code's match a calculation with all the electrons."}, "notes": ["Sites are numbered by element in the order of the structure's list, and are given only where an element's atoms differ by 0.05 e or more.", "A Bader charge is not an oxidation state: in a salt it's usually smaller, and in an alloy it also counts how the atoms share the space.", "Our own script averages the atoms' charges, and gives any maximum of the density on a bond between two like atoms of a non-metal or metalloid to those atoms.", "Electrons between the atoms, as in an electride, count as an atom's unless the density has a maximum there."], "structure": {"cell": {"a": 4.259, "c": 6.046}, "sites": [["Mg", "2g", 0, 0.5, 0.2457], ["Ni", "1a", 0, 0, 0], ["Rh", "1b", 0.5, 0.5, 0], ["Rh", "1d", 0, 0, 0.5], ["Pd", "1c", 0.5, 0.5, 0.5], ["Zn", "2g", 0, 0.5, 0.758]], "relaxed_in": "r²SCAN", "starting_structure": "a calculated one from the Open Quantum Materials Database"}, "values": {"mean_charges_e": {"Mg": 1.59, "Ni": -0.56, "Rh": -1.1, "Pd": -0.89, "Zn": 0.24}, "charges_of_unlike_sites_e": {"Rh1": -1.15, "Rh2": -1.05}, "mean_basin_volumes_Å3": {"Mg": 5.0, "Ni": 15.5, "Rh": 20.4, "Pd": 19.1, "Zn": 12.2}}, "ground_state": {"method": "r²SCAN", "program": "our DFT code", "energy_above_hull_meV_per_atom": 35, "magnetic_order": "none"}, "run_times": {"this_property": ["Our DFT code, r²SCAN single point with Bader charges (8 atoms, 768 k-points): 37 s on 4 vCPUs (AMD EPYC)."]}}